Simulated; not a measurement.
{"material": "amorphous As₁₀Se₇₆S₁₄", "nominal_atomic_percent": {"As": 10.0, "S": 14.0, "Se": 76.0}, "how_its_cells_were_made": "A learned potential (a NEP) cooled 6 melts of about 100 atoms (starting temperature 1200 K) at 0.7 K/ps, under 0.3 GPa, and another, PET-MAD, annealed them. VASP, in r²SCAN+rVV10 without spin, then relaxed each glass's atoms and volume at 0 K. The melts were cooled under a load, which was chosen to bring six trial glasses near their measured densities. So fast a quench leaves more disorder than a real glass has, and the composition may really crystallise or unmix.", "cell": "Number 4 of 6. One cell's values scatter about the glass's.", "atoms_in_the_cell": {"As": 10, "S": 14, "Se": 76}, "structure": {"method": "A learned potential's quench, last relaxed in r²SCAN+rVV10 by our DFT code.", "cubic_cell_side_angstrom": 14.567, "positions_angstrom": {"As": [[12.65, 6.07, 0.73], [6.06, 9.97, 10.19], [13.25, 10.09, 7.27], [1.3, 7.85, 8.68], [14.32, 10.39, 10.95], [4.13, 2.42, 7.5], [6.05, 0.54, 3.76], [4.42, 6.36, 4.23], [6.39, 3.86, 5.37], [3.55, 3.18, 2.98]], "S": [[13.91, 5.99, 2.67], [2.08, 0.43, 11.72], [3.82, 12.19, 12.47], [13.37, 9.58, 3.67], [12.76, 5.64, 8.2], [10.12, 11.23, 1.98], [4.91, 1.93, 14.35], [3.29, 7.96, 9.69], [10.69, 6.66, 1.73], [2.19, 12.96, 2.78], [6.56, 0.86, 5.97], [4.9, 3.63, 13.35], [4.06, 6.74, 13.01], [13.09, 6.56, 6.4]], "Se": [[7.61, 2.21, 9.13], [10.14, 4.18, 11.01], [0.48, 14.19, 3.5], [8.67, 8.95, 6.3], [3.7, 0.95, 3.94], [7.15, 1.21, 14.32], [12.06, 7.08, 9.75], [5.79, 3.87, 2.74], [1.65, 14.52, 13.85], [6.21, 12.6, 7.45], [8.29, 3.18, 14.43], [6.59, 7.58, 9.9], [14.1, 3.88, 12.09], [10.43, 8.51, 4.83], [1.2, 13.46, 10.48], [4.14, 9.85, 4.97], [8.71, 1.21, 5.58], [10.93, 12.72, 8.95], [3.07, 7.78, 5.66], [5.57, 9.06, 3.35], [12.06, 12.4, 12.1], [11.67, 0.94, 4.76], [11.26, 6.34, 5.13], [9.55, 0.52, 11.68], [1.02, 7.35, 14.35], [12.43, 2.89, 5.82], [8.07, 3.34, 11.18], [8.78, 3.41, 2.2], [8.17, 11.02, 10.65], [13.51, 8.27, 0.19], [0.41, 8.07, 10.94], [1.09, 10.1, 7.66], [1.08, 1.3, 6.88], [14.02, 0.7, 14.07], [6.04, 12.68, 3.86], [10.94, 0.44, 8.31], [6.1, 3.78, 8.27], [1.33, 11.21, 1.75], [9.57, 6.7, 14.37], [3.96, 8.37, 1.71], [4.68, 5.5, 0.22], [4.06, 13.58, 7.42], [13.24, 11.97, 14.09], [11.96, 1.34, 2.45], [9.68, 9.43, 8.35], [11.32, 1.8, 11.72], [5.4, 8.47, 13.07], [4.1, 0.65, 9.12], [13.18, 12.24, 8.37], [5.66, 13.44, 12.19], [1.59, 4.98, 11.74], [10.4, 10.27, 0.02], [0.57, 10.86, 13.2], [7.4, 11.96, 12.7], [6.69, 12.41, 1.61], [12.59, 1.38, 9.57], [2.5, 3.95, 8.4], [4.13, 9.87, 14.52], [4.94, 7.31, 8.23], [8.95, 13.07, 1.6], [14.18, 3.03, 14.28], [11.94, 10.15, 11.39], [2.96, 11.73, 10.54], [0.33, 13.82, 5.8], [3.24, 3.75, 10.66], [8.77, 3.63, 5.38], [1.26, 5.73, 1.66], [3.14, 4.49, 5.07], [0.97, 9.49, 3.32], [0.17, 2.92, 5.46], [13.08, 11.21, 5.15], [5.73, 10.33, 7.8], [9.73, 7.33, 9.47], [11.12, 3.51, 2.2], [6.55, 6.25, 5.44], [8.54, 8.8, 14.46]]}}, "density": {"method": "The volume that VASP's r²SCAN+rVV10 gave after the learned potential's quench.", "known_error": "It was about 4% under the measured density in 32 chalcogenide glasses and films.", "g_per_cm3": 3.87}, "thermal_conductivity": {"method": "Calculated by the harmonic theory of Allen and Feldman, in r²SCAN+rVV10 without spin, by our plane-wave PAW DFT code. That relaxed the cell's atoms again at its volume, to 0.003 eV/Å, and found its force constants by perturbation theory, at 300 eV and Γ. They were interpolated to 4×4×4 wavevectors, with the long-ranged forces of the Born charges. A mode's diffusivity sums its couplings to the others by the heat flux, and we gave that sum's delta function a Gaussian's standard deviation of 0.37 meV, which is four spacings of the lower half of the modes. The modes have Bose–Einstein statistics, and the structure is frozen at every temperature. Anharmonicity, the long free paths of sound waves, any electrons' heat and a film's interfaces are left out.", "known_error": "It usually reads low, and it failed its check on changes. For about 35 chalcogenide glasses and films at room temperature, it gave a median of about 0.75 of the measured value, and 0.6 to 1.15 for eight in ten. Most bulk selenides read about 0.7, as did Ge₂Sb₂Te₅, the best-measured film, while one laboratory's films and two Te-rich glasses mostly read high. It followed the changes among bulk Ge–Ga–Se glasses, but among like tellurides it did worse than assuming none. Other temperatures are unchecked, and many such glasses soften or crystallise below 600 K.", "cautions": ["Some of these results are doubtful; see the notes after them."], "at_300_k_w_per_m_k": 0.117, "along_x_y_and_z_at_300_k_w_per_m_k": [0.122, 0.118, 0.11], "by_temperature_w_per_m_k": {"100 K": 0.109, "150 K": 0.113, "200 K": 0.115, "250 K": 0.116, "300 K": 0.117, "400 K": 0.117, "500 K": 0.118, "600 K": 0.118}, "notes_on_the_results": {"cautions": ["In this cell, some interpolated modes away from Γ are imaginary, and are left out."]}}, "dielectric_response": {"method": "Perturbation theory in r²SCAN+rVV10 by our DFT code, on one shifted k-point, with the ions' part from the harmonic modes at Γ. One soft mode can dominate that part in a cell.", "known_error": "These weren't checked against measurements, and defect levels in a quenched cell's gap can inflate them. In 99 chalcogenide cells the electronic constant was a median 6% above that of a method in VASP, and the static one 9%. In this cell, the program warned that the k-points may be too few for this response.", "electronic_dielectric_constant": 6.89, "static_dielectric_constant": 9.48, "mean_born_charges_e": {"As": 1.85, "S": -0.38, "Se": -0.17}}, "run_times": ["r²SCAN+rVV10 relaxation, perturbation theory with a field and Allen–Feldman sums in our DFT code (100 atoms): 1,162 s on 16 vCPUs (AMD EPYC)."]}